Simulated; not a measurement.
{"formula": "Zr9VO20", "space_group": "P1", "property": "infrared spectrum", "method": {"name": "r²SCAN+U (U = 1 eV on V), from the harmonic vibrations at Γ and the Born charges, with those charges from Berry phases, and with the electronic permittivity in HSE06", "program": "dft", "known_error": "In our tests of r²SCAN on 200 measured infrared and Raman lines of 41 crystals, half of the frequencies were within 1.6% and nine in ten within 7%, soft ones worst, but no intensity was compared with a measurement; none of those tests was on a magnet."}, "notes": ["In our tests HSE06's electronic permittivity was 5% below the measured one in MnO, and 7 to 25% below PBEsol+U's in four oxides.", "By symmetry, the optical modes are 87A, seen in both Raman and infrared spectra.", "The lines are at their harmonic, transverse frequencies. Stability away from Γ wasn't calculated. Intensities are areas, averaged over directions and for a mole of the formula as it's written. A relative one has the largest as 100. Only the main shares of the kinetic energy are given.", "The remaining notes are on the crystal's structure and ground state.", "r²SCAN+U can choose the wrong magnetic order, or give one to a crystal that really has none.", "A U can give moments to a compound with one d electron that really has none, as it does the metal SrVO₃, and VO₂, whose ions really pair."], "caution": "The crystal's structure or ground state is in some doubt; see the notes after the results.", "values": {"infrared_active_lines": 87, "strongest_line_cm-1": 456, "its_intensity_km_per_mol": 8408, "total_intensity_km_per_mol": 36983, "highest_polar_longitudinal_frequency_cm-1": 783, "lines": [{"frequency_cm-1": 96, "symmetry": "A", "relative_intensity": 0, "raman_active": true, "kinetic_energy": "Zr 54%, O 33%"}, {"frequency_cm-1": 107, "symmetry": "A", "relative_intensity": 0, "raman_active": true, "kinetic_energy": "Zr 79%, O 20%"}, {"frequency_cm-1": 119, "symmetry": "A", "relative_intensity": 0, "raman_active": true, "kinetic_energy": "Zr 80%, O 19%"}, {"frequency_cm-1": 122, "symmetry": "A", "relative_intensity": 0, "raman_active": true, "kinetic_energy": "Zr 71%, O 24%"}, {"frequency_cm-1": 133, "symmetry": "A", "relative_intensity": 0, "raman_active": true, "kinetic_energy": "Zr 79%, O 18%"}, {"frequency_cm-1": 137, "symmetry": "A", "relative_intensity": 0, "raman_active": true, "kinetic_energy": "Zr 72%, O 20%"}, {"frequency_cm-1": 144, "symmetry": "A", "relative_intensity": 1, "raman_active": true, "kinetic_energy": "Zr 72%, O 20%"}, {"frequency_cm-1": 151, "symmetry": "A", "relative_intensity": 2, "raman_active": true, "kinetic_energy": "Zr 80%, O 16%"}, {"frequency_cm-1": 160, "symmetry": "A", "relative_intensity": 0, "raman_active": true, "kinetic_energy": "Zr 87%"}, {"frequency_cm-1": 163, "symmetry": "A", "relative_intensity": 0, "raman_active": true, "kinetic_energy": "Zr 85%"}, {"frequency_cm-1": 164, "symmetry": "A", "relative_intensity": 3, "raman_active": true, "kinetic_energy": "Zr 74%, O 23%"}, {"frequency_cm-1": 167, "symmetry": "A", "relative_intensity": 3, "raman_active": true, "kinetic_energy": "Zr 67%, O 30%"}, {"frequency_cm-1": 174, "symmetry": "A", "relative_intensity": 2, "raman_active": true, "kinetic_energy": "Zr 74%, O 19%"}, {"frequency_cm-1": 176, "symmetry": "A", "relative_intensity": 1, "raman_active": true, "kinetic_energy": "Zr 78%, O 19%"}, {"frequency_cm-1": 180, "symmetry": "A", "relative_intensity": 12, "raman_active": true, "kinetic_energy": "Zr 63%, O 34%"}, {"frequency_cm-1": 187, "symmetry": "A", "relative_intensity": 24, "raman_active": true, "kinetic_energy": "Zr 53%, O 45%"}, {"frequency_cm-1": 191, "symmetry": "A", "relative_intensity": 1, "raman_active": true, "kinetic_energy": "Zr 72%, O 20%"}, {"frequency_cm-1": 198, "symmetry": "A", "relative_intensity": 1, "raman_active": true, "kinetic_energy": "Zr 79%, O 15%"}, {"frequency_cm-1": 207, "symmetry": "A", "relative_intensity": 0, "raman_active": true, "kinetic_energy": "Zr 55%, O 29%, V 15%"}, {"frequency_cm-1": 224, "symmetry": "A", "relative_intensity": 2, "raman_active": true, "kinetic_energy": "Zr 53%, O 41%"}, {"frequency_cm-1": 233, "symmetry": "A", "relative_intensity": 0, "raman_active": true, "kinetic_energy": "O 58%, Zr 36%"}, {"frequency_cm-1": 241, "symmetry": "A", "relative_intensity": 0, "raman_active": true, "kinetic_energy": "O 70%, Zr 29%"}, {"frequency_cm-1": 247, "symmetry": "A", "relative_intensity": 0, "raman_active": true, "kinetic_energy": "Zr 51%, O 49%"}, {"frequency_cm-1": 249, "symmetry": "A", "relative_intensity": 1, "raman_active": true, "kinetic_energy": "O 53%, Zr 44%"}, {"frequency_cm-1": 254, "symmetry": "A", "relative_intensity": 0, "raman_active": true, "kinetic_energy": "O 54%, Zr 44%"}, {"frequency_cm-1": 259, "symmetry": "A", "relative_intensity": 0, "raman_active": true, "kinetic_energy": "Zr 53%, O 44%"}, {"frequency_cm-1": 264, "symmetry": "A", "relative_intensity": 3, "raman_active": true, "kinetic_energy": "O 59%, Zr 29%"}, {"frequency_cm-1": 274, "symmetry": "A", "relative_intensity": 6, "raman_active": true, "kinetic_energy": "O 67%, Zr 30%"}, {"frequency_cm-1": 277, "symmetry": "A", "relative_intensity": 3, "raman_active": true, "kinetic_energy": "O 51%, Zr 45%"}, {"frequency_cm-1": 284, "symmetry": "A", "relative_intensity": 2, "raman_active": true, "kinetic_energy": "O 47%, Zr 44%"}, {"frequency_cm-1": 284, "symmetry": "A", "relative_intensity": 7, "raman_active": true, "kinetic_energy": "O 51%, Zr 47%"}, {"frequency_cm-1": 288, "symmetry": "A", "relative_intensity": 0, "raman_active": true, "kinetic_energy": "Zr 50%, O 49%"}, {"frequency_cm-1": 297, "symmetry": "A", "relative_intensity": 0, "raman_active": true, "kinetic_energy": "O 83%, Zr 16%"}, {"frequency_cm-1": 298, "symmetry": "A", "relative_intensity": 0, "raman_active": true, "kinetic_energy": "O 53%, Zr 29%, V 18%"}, {"frequency_cm-1": 315, "symmetry": "A", "relative_intensity": 1, "raman_active": true, "kinetic_energy": "O 83%"}, {"frequency_cm-1": 318, "symmetry": "A", "relative_intensity": 0, "raman_active": true, "kinetic_energy": "O 75%, Zr 21%"}, {"frequency_cm-1": 323, "symmetry": "A", "relative_intensity": 1, "raman_active": true, "kinetic_energy": "O 88%"}, {"frequency_cm-1": 329, "symmetry": "A", "relative_intensity": 17, "raman_active": true, "kinetic_energy": "O 79%, Zr 19%"}, {"frequency_cm-1": 337, "symmetry": "A", "relative_intensity": 9, "raman_active": true, "kinetic_energy": "O 66%, Zr 32%"}, {"frequency_cm-1": 337, "symmetry": "A", "relative_intensity": 10, "raman_active": true, "kinetic_energy": "O 76%, Zr 21%"}, {"frequency_cm-1": 342, "symmetry": "A", "relative_intensity": 7, "raman_active": true, "kinetic_energy": "O 66%, Zr 29%"}, {"frequency_cm-1": 346, "symmetry": "A", "relative_intensity": 4, "raman_active": true, "kinetic_energy": "O 71%, Zr 27%"}, {"frequency_cm-1": 348, "symmetry": "A", "relative_intensity": 0, "raman_active": true, "kinetic_energy": "O 79%, Zr 17%"}, {"frequency_cm-1": 354, "symmetry": "A", "relative_intensity": 4, "raman_active": true, "kinetic_energy": "O 73%, Zr 20%"}, {"frequency_cm-1": 360, "symmetry": "A", "relative_intensity": 4, "raman_active": true, "kinetic_energy": "O 74%, Zr 24%"}, {"frequency_cm-1": 362, "symmetry": "A", "relative_intensity": 6, "raman_active": true, "kinetic_energy": "O 80%, Zr 16%"}, {"frequency_cm-1": 376, "symmetry": "A", "relative_intensity": 3, "raman_active": true, "kinetic_energy": "O 82%"}, {"frequency_cm-1": 381, "symmetry": "A", "relative_intensity": 22, "raman_active": true, "kinetic_energy": "O 84%"}, {"frequency_cm-1": 394, "symmetry": "A", "relative_intensity": 9, "raman_active": true, "kinetic_energy": "O 87%"}, {"frequency_cm-1": 399, "symmetry": "A", "relative_intensity": 6, "raman_active": true, "kinetic_energy": "O 77%, Zr 17%"}, {"frequency_cm-1": 409, "symmetry": "A", "relative_intensity": 5, "raman_active": true, "kinetic_energy": "O 86%"}, {"frequency_cm-1": 412, "symmetry": "A", "relative_intensity": 5, "raman_active": true, "kinetic_energy": "O 90%"}, {"frequency_cm-1": 428, "symmetry": "A", "relative_intensity": 19, "raman_active": true, "kinetic_energy": "O 83%"}, {"frequency_cm-1": 441, "symmetry": "A", "relative_intensity": 8, "raman_active": true, "kinetic_energy": "O 86%"}, {"frequency_cm-1": 450, "symmetry": "A", "relative_intensity": 9, "raman_active": true, "kinetic_energy": "O 85%, Zr 15%"}, {"frequency_cm-1": 450, "symmetry": "A", "relative_intensity": 7, "raman_active": true, "kinetic_energy": "O 84%"}, {"frequency_cm-1": 456, "symmetry": "A", "relative_intensity": 100, "raman_active": true, "kinetic_energy": "O 80%"}, {"frequency_cm-1": 466, "symmetry": "A", "relative_intensity": 3, "raman_active": true, "kinetic_energy": "O 92%"}, {"frequency_cm-1": 471, "symmetry": "A", "relative_intensity": 41, "raman_active": true, "kinetic_energy": "O 92%"}, {"frequency_cm-1": 483, "symmetry": "A", "relative_intensity": 26, "raman_active": true, "kinetic_energy": "O 85%"}, {"frequency_cm-1": 491, "symmetry": "A", "relative_intensity": 8, "raman_active": true, "kinetic_energy": "O 89%"}, {"frequency_cm-1": 493, "symmetry": "A", "relative_intensity": 4, "raman_active": true, "kinetic_energy": "O 91%"}, {"frequency_cm-1": 511, "symmetry": "A", "relative_intensity": 2, "raman_active": true, "kinetic_energy": "O 95%"}, {"frequency_cm-1": 519, "symmetry": "A", "relative_intensity": 4, "raman_active": true, "kinetic_energy": "O 94%"}, {"frequency_cm-1": 520, "symmetry": "A", "relative_intensity": 0, "raman_active": true, "kinetic_energy": "O 92%"}, {"frequency_cm-1": 530, "symmetry": "A", "relative_intensity": 0, "raman_active": true, "kinetic_energy": "O 94%"}, {"frequency_cm-1": 535, "symmetry": "A", "relative_intensity": 1, "raman_active": true, "kinetic_energy": "O 95%"}, {"frequency_cm-1": 546, "symmetry": "A", "relative_intensity": 0, "raman_active": true, "kinetic_energy": "O 93%"}, {"frequency_cm-1": 556, "symmetry": "A", "relative_intensity": 0, "raman_active": true, "kinetic_energy": "O 94%"}, {"frequency_cm-1": 560, "symmetry": "A", "relative_intensity": 0, "raman_active": true, "kinetic_energy": "O 93%"}, {"frequency_cm-1": 560, "symmetry": "A", "relative_intensity": 0, "raman_active": true, "kinetic_energy": "O 95%"}, {"frequency_cm-1": 577, "symmetry": "A", "relative_intensity": 0, "raman_active": true, "kinetic_energy": "O 95%"}, {"frequency_cm-1": 583, "symmetry": "A", "relative_intensity": 0, "raman_active": true, "kinetic_energy": "O 92%"}, {"frequency_cm-1": 589, "symmetry": "A", "relative_intensity": 1, "raman_active": true, "kinetic_energy": "O 95%"}, {"frequency_cm-1": 598, "symmetry": "A", "relative_intensity": 0, "raman_active": true, "kinetic_energy": "O 95%"}, {"frequency_cm-1": 612, "symmetry": "A", "relative_intensity": 0, "raman_active": true, "kinetic_energy": "O 97%"}, {"frequency_cm-1": 632, "symmetry": "A", "relative_intensity": 3, "raman_active": true, "kinetic_energy": "O 99%"}, {"frequency_cm-1": 639, "symmetry": "A", "relative_intensity": 0, "raman_active": true, "kinetic_energy": "O 97%"}, {"frequency_cm-1": 642, "symmetry": "A", "relative_intensity": 0, "raman_active": true, "kinetic_energy": "O 97%"}, {"frequency_cm-1": 692, "symmetry": "A", "relative_intensity": 0, "raman_active": true, "kinetic_energy": "O 96%"}, {"frequency_cm-1": 697, "symmetry": "A", "relative_intensity": 0, "raman_active": true, "kinetic_energy": "O 97%"}, {"frequency_cm-1": 706, "symmetry": "A", "relative_intensity": 0, "raman_active": true, "kinetic_energy": "O 96%"}, {"frequency_cm-1": 714, "symmetry": "A", "relative_intensity": 0, "raman_active": true, "kinetic_energy": "O 96%"}, {"frequency_cm-1": 720, "symmetry": "A", "relative_intensity": 0, "raman_active": true, "kinetic_energy": "O 95%"}, {"frequency_cm-1": 721, "symmetry": "A", "relative_intensity": 0, "raman_active": true, "kinetic_energy": "O 97%"}, {"frequency_cm-1": 731, "symmetry": "A", "relative_intensity": 0, "raman_active": true, "kinetic_energy": "O 94%"}, {"frequency_cm-1": 747, "symmetry": "A", "relative_intensity": 0, "raman_active": true, "kinetic_energy": "O 93%"}]}, "structure": {"cell": {"a": 6.427, "b": 6.939, "c": 8.3, "alpha": 80.92, "beta": 84.92, "gamma": 72.43}, "sites": [["Zr", "1a", 0, 0, 0], ["Zr", "1a", 0.0318, 0.4813, 0.9491], ["Zr", "1a", 0.2327, 0.2732, 0.5598], ["Zr", "1a", 0.3909, 0.594, 0.2152], ["Zr", "1a", 0.4432, 0.0791, 0.1481], ["Zr", "1a", 0.5786, 0.4105, 0.8057], ["Zr", "1a", 0.616, 0.8955, 0.7501], ["Zr", "1a", 0.7966, 0.1853, 0.4125], ["Zr", "1a", 0.8362, 0.6796, 0.3468], ["V", "1a", 0.1647, 0.7742, 0.6116], ["O", "1a", 0.0112, 0.8168, 0.8068], ["O", "1a", 0.0296, 0.6595, 0.1347], ["O", "1a", 0.1173, 0.0344, 0.4837], ["O", "1a", 0.1146, 0.2124, 0.1082], ["O", "1a", 0.1905, 0.6266, 0.431], ["O", "1a", 0.2198, 0.4663, 0.7364], ["O", "1a", 0.3006, 0.051, 0.7471], ["O", "1a", 0.3212, 0.8562, 0.054], ["O", "1a", 0.4003, 0.4161, 0.0213], ["O", "1a", 0.42, 0.2582, 0.34], ["O", "1a", 0.4631, 0.692, 0.6561], ["O", "1a", 0.5148, 0.8125, 0.3076], ["O", "1a", 0.596, 0.2236, 0.6202], ["O", "1a", 0.6412, 0.0562, 0.9395], ["O", "1a", 0.7165, 0.4556, 0.2483], ["O", "1a", 0.7084, 0.6231, 0.8981], ["O", "1a", 0.8078, 0.0145, 0.2203], ["O", "1a", 0.8095, 0.8597, 0.5361], ["O", "1a", 0.9042, 0.2719, 0.8514], ["O", "1a", 0.9103, 0.41, 0.5064]], "relaxed_in": "r²SCAN+U (U = 1 eV on V)", "starting_structure": "a calculated one from the Alexandria database"}, "ground_state": {"method": "r²SCAN+U", "program": "dft", "energy_above_hull_meV_per_atom": 49, "magnetic_order": "ferromagnetic", "kind_of_order_is_decided_in_this_method": false}, "notes_on_the_results": {"notes": ["The Born charges, as means over directions and each element's atoms, are 5.22 for Zr, 5.08 for V and −2.60 for O. A line's dipole needn't follow from the mean Born charges, since their principal values run from −4.24 to −1.17 for O.", "The remaining notes are on the crystal's structure and ground state.", "The magnetic order is undecided, since the lowest states are too close to rank with confidence."]}, "run_times": {"this_property": ["r²SCAN+U finite-difference Γ-point phonons with their ground state (30 atoms, 48 k-points, spin-polarised): 61 min on 16 vCPUs (AMD EPYC).", "r²SCAN+U single point with Berry-phase polarisation, 181 runs (30 atoms, 100 k-points, spin-polarised): 50 to 91 s each on 16 vCPUs (AMD EPYC), summing to 3.7 h.", "HSE06 single point (30 atoms, 18 k-points, spin-polarised): 12 min on 16 vCPUs (AMD EPYC).", "HSE06 DFPT permittivity and Born charges with their ground state (30 atoms, 18 k-points, further k-points of its own for the field's response, spin-polarised): 9.4 min on 32 vCPUs (AMD EPYC).", "Together these used 83 vCPU-hours."]}}